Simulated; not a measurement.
{"formula": "AgAlO2", "space_group": "R-3m", "property": "point defect", "of": {"defect": "Si on Al's site"}, "method": {"name": "DD-RSH-CAM supercell at one k-point, with the atoms held where r²SCAN left them after a search in PBEsol, and corrected for its size", "program": "VASP 6.6.1, with our DFT code for the band gap and the permittivities, and pydefect 0.10.1 for the correction", "known_error": "Seventeen donors' levels were 0.19 eV from measured ones on average, but the six deeper than 0.1 eV were 0.4 off and the worst 1.7."}, "notes": ["Charges from +1 to −1 were calculated, in a supercell of 72 atoms whose images lie 9.5 Å apart. There, at one mean-value k-point, away from Γ, VASP relaxed seven defect structures with PBEsol, and then, with r²SCAN, the best at each charge that the defect held. A relaxation stops, often at its first step in the second functional, once it is predicted to gain under 4 meV more in the first or 8 meV in the second, and that gain is counted. One that runs out of steps may have up to 50 meV left. The size correction (after Kumagai and Oba) uses a static permittivity of 8.1 to 11.0 by axis.", "A DX centre isn't ruled out, since the search has missed that deep state of charge −1 in other such donors. Only the nearest neighbours are listed, so longer bonds may be left out.", "The remaining notes are on the crystal's structure and ground state.", "r²SCAN puts Cu's and Ag's filled d levels too high, so such a compound's gap is typically 0.8 to 1.5 eV too narrow, and can close."], "caution": "Some of these results are doubtful; see the notes after them.", "structure": {"cell": {"a": 2.88, "c": 18.39}, "sites": [["Ag", "3a", 0, 0, 0], ["Al", "3b", 0, 0, 0.5], ["O", "6c", 0, 0, 0.1148]], "relaxed_in": "r²SCAN", "starting_structure": "a calculated one from the Materials Cloud three-dimensional crystals database, as copied in the data set Massive Atomic Diversity"}, "values": {"host_band_gap_eV": 3.49, "stable_charges": [1, 0], "transition_levels": [{"charges": "+1/0", "above_valence_band_eV": 3.42, "below_conduction_band_eV": 0.07, "kind": "shallow donor"}]}, "ground_state": {"method": "r²SCAN", "program": "our DFT code", "energy_above_hull_meV_per_atom": 0, "magnetic_order": "none"}, "notes_on_the_results": {"notes": ["VASP then ran DD-RSH-CAM on two of the defect's structures and on the perfect cell, with the atoms held. Those are the states that were stable in r²SCAN or might become so, and the hybrid hasn't tested any other charge. The valence-band top is the perfect cell's highest level, moved by r²SCAN's step from its k-point to the true top, and the gap of 3.5 eV is DD-RSH-CAM's by our DFT code. DD-RSH-CAM's share of exact exchange falls from 100% at short range to 19% at long range, which is the inverse of the crystal's electronic permittivity, and is half way between at 0.3 Å.", "As the Fermi level rises through the gap, the defect's charge goes from +1 to 0. (+1/0) is shallow: no deeper state of its electron was found, and a hydrogen-like model with a calculated band mass of 0.52 free-electron masses binds it by roughly 0.072 eV. No negative state was found to be stable in the gap.", "Counting from the valence-band top, the study from r²SCAN's energies, in HSE06's gap of 2.8 eV, has (+1/0) shallow, about 0.072 eV from the conduction-band bottom by a hydrogen-like model.", "At a charge of +1, it has 6 O at 1.82 Å, where Al had 6 O at 1.92 Å.", "In DD-RSH-CAM some of the charge is in a band at a charge of 0, so that state is left out.", "These further numbers aren't settled. A state at a charge of 0 isn't counted, since some of the charge is in a band. If it is counted, then by DD-RSH-CAM's own states, at +1 and 0, (+1/0) lies 0.34 eV below the conduction-band bottom. The energy of so spread an electron depends on the cell. At its one k-point, the perfect crystal's lowest empty level lies 0.35 eV above the conduction-band bottom, and the electron gains up to 0.37 eV by exchange with itself.", "A shallow level's depth isn't the hybrid's own, since the model takes its mass and permittivity from the study in r²SCAN. In our tests on nine oxides of Zn, Cd or main-group metals, DD-RSH-CAM's gap was always wider than the measured one, by 0.7 eV on average. So this gap may be too wide, and levels may lie nearer one edge or both than is given."]}, "run_times": {"this_property": ["Our DFT code, r²SCAN DFPT permittivity and Born charges with their ground state (4 atoms, 256 k-points, 256-point k-mesh for the density and further k-points of its own for the field's response): 8 s on 4 vCPUs (AMD EPYC).", "Our DFT code, RPA@r²SCAN dielectric matrix at one q-point with its ground state (4 atoms, 16 k-points, 395 empty bands, 150 eV screening cutoff): 2 s on 4 vCPUs (AMD EPYC).", "Our DFT code, DD-RSH-CAM single point (4 atoms, 256 k-points): 9 s on 16 vCPUs (AMD EPYC).", "Our DFT code, DD-RSH-CAM's screened stand-in single point with band energies (4 atoms, 256 k-points, bands at 2 k-points): 17 s on 16 vCPUs (AMD EPYC).", "Our DFT code, r²SCAN single point (4 atoms, 256 k-points): 3 s on 4 vCPUs (AMD EPYC).", "Our DFT code, HSE06 single point with band energies (4 atoms, 256 k-points, bands at 2 k-points): 15 s on 16 vCPUs (AMD EPYC).", "Our DFT code, r²SCAN single point with band energies (4 atoms, 400 k-points, bands at 4 k-points): 5 s on 4 vCPUs (AMD EPYC).", "Our DFT code, r²SCAN DFPT Γ-point phonons, permittivity and Born charges with their ground state (4 atoms, 256 k-points, 256-point k-mesh for the density and further k-points of its own for the field's response): 12 s on 4 vCPUs (AMD EPYC).", "pydefect, finite-size charge corrections, 7 runs: 2 to 3 s each on 4 vCPUs, summing to 15 s.", "Its runs, timed or not, include those on the perfect crystal, and the semilocal search for the defect's structures."]}}